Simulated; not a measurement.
{"step": "Al(CH3)2* + MoI4* → Al(CH3)2I* + MoI3*", "face": "Mo(110)", "about": "Part of a network of reactions for the thermal atomic layer deposition of Mo on itself. The slab was cut from the crystal at rev-vdW-DF2's lattice (a = 3.149 Å), and is 6.7 Å thick, with its lowest 50% of atoms held. In rev-vdW-DF2's tests of this slab with Cl, CO and an adatom, a finer k-mesh than the energies' moved an energy of adsorption by up to 0.03 eV (1.5%), a wider cell (where the site was the same) by 0.02 eV (0.8%), and more held layers by 0.02 eV (0.9%), where the percentages are of those energies' mean size. ", "method": "Plane-wave PAW DFT in our DFT code. rev-vdW-DF2 made the structures and vibrations, from starts that learned potentials proposed, and r²SCAN+rVV10, optB88-vdW and RPBE are single points on those structures. optB88-vdW is close kin to rev-vdW-DF2, so their agreement shows little, and RPBE has no dispersion, so it binds large fragments too weakly. A star marks what is adsorbed. Each fragment is alone in its cell on a clean face, where a film that grows is crowded and rough. Energies are electronic, with no zero-point energy unless they say so. The slab is Mo64, with its lowest 32 atoms held, in a cell of 1.12 nm² by 25 Å, with a dipole correction. Its k-mesh is 2×2 shifted for structures and 3×3 for energies, which are extrapolated from a Gaussian smearing of 0.2 eV. Each energy had a search for lower electronic states. rev-vdW-DF2's also tested for a magnet, and the other methods have spin only where it found one. Wavenumbers are with the slab held still, so by the reduced mass the stretch of a bond to one of its atoms is too low, by up to about half where that atom is much the lighter. Reactants and products are each at their lowest found, and apart, from runs that aren't among those timed here. For a metal complex that any cycle doses, a whole silane, H2, O2, O3 and N2O, that is only among the forms in which it lands from the gas. Atoms count as bonded within 1.22 times the sum of their covalent radii plus 0.1 Å, and hollows of different stacking aren't told apart.", "search": "The learned potential PET-MAD began 18 scans and 40 guesses with the bonds half made, and refined the lowest, which it also tried at 24 other places. Another learned potential climbed from 32 copies of the lowest tops. DFT tried 1 of the lowest paths, and a lower one may exist. Moves between sites and conformers are taken to be faster than the step. One calculator jumped between all these structures, which is the likely cause of any warning on its trajectory's energy.", "known_errors": ["Against 15 barriers of small molecules on Ru, Rh, Ir and NiAl, derived from measurements (three are those of functionals that match molecular beams, one of them RPBE), the mean absolute error was 0.41 eV (46% of the mean size) in rev-vdW-DF2, 0.50 (55%) in r²SCAN+rVV10, 0.35 (39%) in optB88-vdW and 0.16 (18%) in RPBE. On average rev-vdW-DF2 put the 7 from the gas 0.56 eV (77%) too low, the 5 splittings on the surface 0.29 eV (31%) too low and the 3 recombinations 0.28 eV (22%) too high. In rev-vdW-DF2, 29 differences between them of over 0.2 eV (0.87 on average) were 58% off, and 86% had the right sign. So rev-vdW-DF2 missed our pass mark (0.2 eV and 25%, with differences under 50% off and 85% right in sign). RPBE met it. Trends between faces are barely tested. No measured case had a halogen, a precursor or a large ligand, or was on Mo or a silicide.", "In all 26 whole reactions that were checked against tabulated enthalpies (of metal halides, carbonyls and RuO₄), all four methods put the way from the gaseous precursor to the film too far uphill, by a mean 1.6 to 1.9 eV a molecule (47% to 57% of the mean size). Their spread doesn't show this error, and how it's shared among the steps is unknown.", "A random 162 steps were searched again on PET-MAD alone, about three times as hard and from another seed. In rev-vdW-DF2 its top was over 0.1 eV lower (about 14% of a typical barrier) in 24, and that much higher in 11. Only 10 of the lower ones were converged saddles that lead to the products, and those were at most 0.5 eV lower.", "As a test of the program alone, VASP made r²SCAN+rVV10 single points on the same structures for 1099 steps of smaller fragments without spin. Its barriers differed from our DFT code's by a mean 0.004 eV (0.6% of their mean size), and by at most 0.03."], "outcome": "On the lowest proposed path DFT couldn't converge this step's saddle, so the barrier is only an estimate, which may be too high or too low. The top is no stationary point: DFT relaxed it with its reacting coordinates held where PET-MAD's path was highest, and with springs on any other bond within the adsorbate that was about to part. ", "in_rev-vdW-DF2": {"apart": {"Al(CH3)2*": "Al to 4 Mo; C to 1 Mo", "MoI3*": "Mo to 4 Mo; I to 3 Mo (×3)"}, "at_the_top": {"bonds_to_the_slab_Å": {"Al1–Mo(s)": [2.65, 2.77, 2.84], "C6–Mo(s)": [2.45], "Mo10–Mo(s)": [2.43, 2.55, 2.78], "I11–Mo(s)": [2.85, 2.89, 3.04], "I12–Mo(s)": [2.9, 2.94, 3.25], "I13–Mo(s)": [2.86, 2.93, 3.41], "I14–Mo(s)": [2.81, 2.93, 2.96]}, "own_bonds_Å": {"Al1–C2": 1.98, "Al1–C6": 2.08, "Mo10–I11": 3.05, "Mo10–I12": 2.83, "Mo10–I13": 2.92, "Mo10–I14": 3.19}, "bader_charge_e": -1.08, "bader_charges_e": {"Al1": 1.65, "C2": -0.7, "C6": -0.71, "Mo10": 0.31, "I11": -0.4, "I12": -0.41, "I13": -0.41, "I14": -0.4}, "work_function_eV": {"clean": 4.84, "with_it": 4.04}, "d_band_centre_of_the_bonded_atoms_when_clean_eV": -0.21, "largest_move_of_a_slab_atom_Å": 0.17, "wavenumbers_cm-1": "22 46 56 56 63 71 75 81 82 94 94 100 106 111 116 129 132 145 152 156 189 202 267 294 456 535 599 613 630 672 1158 1185 1301 1377 1394 1398 2657 2918 2928 2991 2993 3008", "structure_Å": "Al1 0.00 0.00 2.18; C2 -0.59 0.70 3.93; H3 0.15 1.45 4.27; H4 -1.56 1.21 3.85; H5 -0.66 -0.08 4.70; C6 1.54 -1.33 2.62; H7 2.13 -0.64 3.24; H8 2.32 -1.93 2.08; H9 1.03 -2.06 3.27; Mo10 -2.12 -5.04 1.97; I11 -2.60 -2.06 2.43; I12 0.64 -5.05 2.56; I13 -4.98 -5.08 2.55; I14 -2.46 -8.18 2.41; Mo(s) -1.29 -1.31 0.01; Mo(s) 1.42 -1.27 0.17; Mo(s) 0.55 1.33 -0.05; Mo(s) -2.24 -6.49 0.03; Mo(s) -3.14 -3.80 -0.01; Mo(s) -0.44 -3.88 0.10; Mo(s) -4.08 -1.25 0.08; Mo(s) 0.55 -6.47 0.04; Mo(s) 2.31 -3.92 0.02; Mo(s) -4.98 -6.43 0.03; Mo(s) -5.89 -3.85 0.06; Mo(s) -1.21 -9.08 0.06; Mo(s) -4.04 -8.96 0.04"}}, "notes": ["MoI4* has no energy, as it relaxed to MoI2* + 2 I*.", "Al(CH3)2I* has no energy, as it relaxed to Al(CH3)* + CH3* + I*."], "doubts": ["Some of these results are doubtful; see the notes after them."], "notes_on_the_results": {"doubts": ["MoI3* is 0.79 eV higher in rev-vdW-DF2 in the lowest pose found with no bond past the usual limit."]}, "run_times": ["a search for a fragment's poses with the learned potential PET-MAD (73 atoms): 312 s on 16 vCPUs (Intel Xeon).", "a search for a step's saddles with the learned potential PET-MAD (78 atoms): 841 s on 16 vCPUs (AMD EPYC).", "rev-vdW-DF2 search for a saddle and its ends in our DFT code, with the learned potential PET-MAD choosing the steps (78 atoms): 868 s on 16 vCPUs (AMD EPYC).", "rev-vdW-DF2 relaxation of a slab in our DFT code (64 atoms): 29 s on 16 vCPUs (AMD EPYC).", "rev-vdW-DF2 single point on a slab in our DFT code, with a search for lower electronic states, 3 runs (64 to 78 atoms): 20 to 361 s each on 16 vCPUs (AMD EPYC).", "r²SCAN+rVV10 single point on a slab in our DFT code, with a search for lower electronic states, 2 runs (64 to 78 atoms): 166 to 403 s each on 16 vCPUs (AMD EPYC).", "optB88-vdW single point on a slab in our DFT code, with a search for lower electronic states, 2 runs (64 to 78 atoms): 41 to 78 s each on 16 vCPUs (AMD EPYC).", "RPBE single point on a slab in our DFT code, with a search for lower electronic states, 2 runs (64 to 78 atoms): 45 to 82 s each on 16 vCPUs (AMD EPYC, Intel Xeon).", "searches for saddles and their ends with a learned potential, and not DFT (78 atoms): 20 s on one shared H100.", "rev-vdW-DF2 force constants of an adsorbate by finite differences in our DFT code, 3 runs (78 atoms): 540 to 1,033 s each on 16 vCPUs (AMD EPYC, Intel Xeon)."]}